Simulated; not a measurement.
{"formula": "CuGe2As3", "space_group": "Cc", "property": "electric field gradients and quadrupole couplings", "method": {"name": "r²SCAN", "program": "dft", "known_error": "In our tests on 74 crystals, 83 quadrupole couplings of various elements lay typically 10% from the measured ones, and within 25% four times in five, though small ones can be far off."}, "notes": ["The gradients are for atoms at rest. Vzz is the tensor's principal value of largest size. A coupling is the size of eQVzz/h, for the isotope's tabulated quadrupole moment Q (Stone, IAEA, INDC(NDS)-0833, 2021). A site's number counts its element's sites in the structure's order."], "caution": "Some of these results are doubtful; see the notes after them.", "values": {"sites": {"Cu": {"Vzz_1e21_V_per_m2": 1.54, "asymmetry": 0.91, "Vzz_axis": "at 86° to its shortest bond (to As)", "isotope": "63Cu", "quadrupole_coupling_size_MHz": 8.19, "highest_NQR_line_MHz": 4.62}, "Ge1": {"Vzz_1e21_V_per_m2": -4.31, "asymmetry": 0.14, "isotope": "73Ge", "quadrupole_coupling_size_MHz": 20.4, "highest_NQR_line_MHz": 3.4}, "Ge2": {"Vzz_1e21_V_per_m2": -4.56, "asymmetry": 0.09, "isotope": "73Ge", "quadrupole_coupling_size_MHz": 21.6, "highest_NQR_line_MHz": 3.6}, "As1": {"Vzz_1e21_V_per_m2": -15.5, "asymmetry": 0.04, "isotope": "75As", "quadrupole_coupling_size_MHz": 117, "highest_NQR_line_MHz": 58.4}, "As2": {"Vzz_1e21_V_per_m2": -16.5, "asymmetry": 0.02, "isotope": "75As", "quadrupole_coupling_size_MHz": 124, "highest_NQR_line_MHz": 61.9}, "As3": {"Vzz_1e21_V_per_m2": -23.3, "asymmetry": 0.53, "isotope": "75As", "quadrupole_coupling_size_MHz": 175, "highest_NQR_line_MHz": 91.5}}}, "structure": {"cell": {"a": 6.841, "b": 11.891, "c": 6.861, "beta": 109.19}, "sites": [["Cu", "4a", 0, 0.0835, 0], ["Ge", "4a", 0.0003, 0.2486, 0.509], ["Ge", "4a", 0.0206, 0.4179, 0.0104], ["As", "4a", 0.3654, 0.0818, 0.128], ["As", "4a", 0.3848, 0.254, 0.6248], ["As", "4a", 0.3942, 0.4224, 0.1394]], "relaxed_in": "r²SCAN", "starting_structure": "a calculated one from the Alexandria database"}, "ground_state": {"method": "r²SCAN", "program": "dft", "energy_above_hull_meV_per_atom": 0, "magnetic_order": "none"}, "notes_on_the_results": {"notes": ["By Löwdin's projections, Cu's d orbitals hold 9.74 electrons, and dxy + dx²−y² − (dxz + dyz)/2 − dz² is 0.00, with z along the axis of Vzz. These counts move charge from anions to cations, so they compare only between sites with like neighbours, and to about 0.03 electron. A positive imbalance makes Vzz more positive, but uneven p orbitals, which aren't counted, often outweigh it.", "At Ge1, Ge2, As1, As2 and As3, a coarser mesh of k-points may change the gradient by up to a quarter, or by 0.04 × 10²¹ V/m² where it is small.", "Where the asymmetry is near 1, Vzz's sign and axis say little."]}, "run_times": {"this_property": ["r²SCAN single point with electric field gradients, 2 runs (12 atoms): 20 s (360 k-points) and 37 s (768 k-points) on 16 vCPUs (AMD EPYC).", "r²SCAN single point (12 atoms, 360 k-points): 25 s on 16 vCPUs (AMD EPYC).", "Together these used 22 vCPU-minutes."]}}